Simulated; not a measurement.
{"formula": "In2AlAsSe3", "space_group": "Cm", "property": "orbital make-up of the electronic states", "method": {"name": "r²SCAN+rVV10, with Löwdin's projections of the states", "program": "our DFT code", "known_error": "In our tests on 61 crystals, our DFT code and VASP agreed within 0.05 eV on a centre and 1 point on a share nine times in ten, but another choice of orbitals often changes a share by 10 to 60% of itself, and typically moves a centre by 0.1 eV, or by 0.3 for an early metal's d and 0.7 for a metal's p."}, "notes": ["Our DFT code projects the states on free atoms' orbitals, made orthogonal by Löwdin's method, and our own script averages over energy, so counts and shares are approximate.", "A shell's centre is the mean energy of the middle 80% of its filled states, over all its element's atoms, and its marks are the means around their 10% and 90% points. Its count includes its share of the bonds, so a formally empty shell has one too.", "Energies are from the valence-band top, and states are counted down to −17 eV. A shell may have gaps between its marks, so its centre is a mean and needn't be a level. Weight in a distant band can pull a mark far out, and the centre too.", "The shares of the highest filled and the lowest empty state are means over any states that are degenerate with them. Those within 0.3 eV can differ, since a flatter band nearby can outweigh that state.", "The rest of the states lies in shells that aren't named, such as most elements' outer s, or in no orbital, as between the atoms.", "These states are calculated without spin–orbit coupling, which would split In 5p and Se 4p."], "caution": "The crystal's structure or ground state is in some doubt; see the notes after the results.", "values": {"filled_shells": {"In 5s": {"electrons_per_atom": 1.0, "centre_eV": -6.24, "lower_mark_eV": -12.1, "upper_mark_eV": -3.7}, "In 5p": {"electrons_per_atom": 1.6, "centre_eV": null, "lower_mark_eV": null, "upper_mark_eV": -1.7}, "Al 3p": {"electrons_per_atom": 1.7, "centre_eV": null, "lower_mark_eV": null, "upper_mark_eV": -1.8}, "As 4s": {"electrons_per_atom": 1.5, "centre_eV": -11.0, "lower_mark_eV": -11.9, "upper_mark_eV": -7.6}, "As 4p": {"electrons_per_atom": 3.8, "centre_eV": -2.87, "lower_mark_eV": -5.8, "upper_mark_eV": -1.3}, "Se 4p": {"electrons_per_atom": 4.5, "centre_eV": -2.74, "lower_mark_eV": -5.5, "upper_mark_eV": -0.9}}, "shares_within_0.3_eV_of_the_valence_band_top_percent": {"Se 4p": 88, "As 4p": 8, "In 5p": 2, "Al 3p": 1, "the rest": 2}, "shares_within_0.3_eV_of_the_conduction_band_bottom_percent": {"In 5s": 38, "Se 4p": 25, "As 4s": 7, "As 4p": 5, "In 5p": 3, "Al 3p": 1, "the rest": 21}, "shares_of_the_highest_filled_state_percent": {"Se 4p": 88, "As 4p": 9, "the rest": 2}, "shares_of_the_lowest_empty_state_percent": {"In 5s": 40, "Se 4p": 22, "As 4s": 8, "As 4p": 3, "In 5p": 2, "Al 3p": 1, "the rest": 24}}, "structure": {"cell": {"a": 13.566, "b": 4.05, "c": 7.021, "beta": 99.1}, "sites": [["In", "2a", 0, 0, 0], ["In", "2a", 0.2593, 0, 0.727], ["Al", "2a", 0.4927, 0, 0.4939], ["As", "2a", 0.0625, 0, 0.6678], ["Se", "2a", 0.3204, 0, 0.4061], ["Se", "2a", 0.5778, 0, 0.211], ["Se", "2a", 0.8061, 0, 0.9679]], "relaxed_in": "r²SCAN+rVV10", "starting_structure": "a calculated one, made by putting other elements into a structure from the Materials Project or the Crystallography Open Database and relaxing it with the learned potential PET-OMat"}, "ground_state": {"method": "r²SCAN+rVV10", "program": "our DFT code", "energy_above_hull_meV_per_atom": 34, "magnetic_order": "none"}, "notes_on_the_results": {"notes": ["Part of In 5p lies far down, among the s bands, which pull its lower mark down to −13.0 eV, and can pull its centre too, which comes out at −5.13 eV, so neither is given as a value.", "Part of Al 3p lies far down, among the s bands, which pull its lower mark down to −12.6 eV, and can pull its centre too, which comes out at −5.36 eV, so neither is given as a value.", "The remaining notes are on the crystal's structure and ground state.", "At its size, the gap in r²SCAN+rVV10 is typically 20 to 40% too narrow, by our tests, and can be under half the real one."]}, "run_times": {"this_property": ["Our DFT code, r²SCAN+rVV10 single point with density of states (7 atoms, 320 k-points, 1,568-point k-mesh for the density of states): 50 s on 16 vCPUs (AMD EPYC)."]}}